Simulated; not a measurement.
{"formula": "Co", "space_group": "P6_3/mmc", "property": "relaxed structure and ground state", "method": {"name": "optB86b-vdW", "program": "VASP 6.6.1", "in_general": "The crystal is relaxed with density functional theory in VASP, a plane-wave PAW code, using optB86b-vdW, a nonlocal van der Waals functional, with spin. DFT starts from a learned potential's guess (PET-MAD or PET-OMat) where that lies near the starting structure, and from the starting structure too where the guess goes far. A few collinear magnetic orders are tried wherever a moment survives, and the relaxation keeps the starting symmetry unless such an order lowers it. All this is at 0 K, for perfectly ordered crystals, without zero-point energy, spin–orbit coupling or a Hubbard U. VASP gives the energies, forces and stresses, and our own optimiser moves the atoms and the cell, with the stress corrected for the finite cutoff.", "caveats": ["This functional's exchange is a GGA's, which makes a magnetic insulator's gap far too narrow, or closes it. In our test rev-vdW-DF2 gave NiCl₂ 1.0 eV, where HSE06 gave 4.2."]}, "notes": ["This functional's exchange is a GGA's, which makes a magnetic insulator's gap far too narrow, or closes it. In our test rev-vdW-DF2 gave NiCl₂ 1.0 eV, where HSE06 gave 4.2."], "structure": {"cell": {"a": 2.473, "c": 3.995}, "sites": [["Co", "2c", "1/3", "2/3", 0.25]], "relaxed_in": "optB86b-vdW", "starting_structure": "a measured one from the Crystallography Open Database", "before_relaxation": {"space_group": "P6_3/mmc", "cell": {"a": 2.507, "c": 4.07}, "sites": [["Co", "2c", "1/3", "2/3", 0.25]]}}, "values": {"volume_Å3_per_atom": 10.58, "density_g_per_cm3": 9.25, "formation_energy_eV_per_atom": 0.0, "band_gap_eV": 0.0, "magnetic_order": "ferromagnetic", "net_spin_moment_μB_per_formula_unit": 1.58, "largest_atomic_spin_moment_μB": 1.65}, "measured": ["Measured at an unlisted temperature: a = 2.507 Å and c = 4.070 Å (Taylor and Floyd, Acta Crystallographica, 1950; COD 9010967). The relaxed volume is 4.5% smaller."], "notes_on_the_results": {"notes": ["Relaxed Co: space group P6_3/mmc, 2 atoms in the primitive cell, 10.58 Å³ per atom, 9.25 g/cm³", "Neighbours: Co has 12 Co (6 at 2.46 and 6 at 2.47 Å) [anticuboctahedron].", "Formation energy: 0.000 eV per atom, from ferromagnetic hcp Co (space group P6_3/mmc).", "Magnetism: ferromagnetic, with a net moment of 1.58 μB per formula unit (μ₀M = 1.737 T). The moments within atomic spheres, whose radii are about 0.4 of each atom's shortest bond and so grow with it, are Co 1.65 μB.", "This is the lowest state found from nine collinear starts. On the structure relaxed from parallel spins, rougher runs with fewer k-points give the states these energies in meV per Co, by the share of Co–Co pairs that are opposed: parallel, 0; 1/4 at 2.46 Å and half at 3.48 Å, +121; half at 2.46 Å and 2/3 at 3.48 Å (1.2 μB on Co), +173; half at 2.46 Å and all at 3.48 Å (1.1 μB on Co), +192. With each relaxed and with the full k-points, the best other state lies 108 meV per Co higher. The list leaves out further states, from +206 up.", "Band gap (optB86b-vdW): none, so it is a metal. The density of states at the Fermi level, averaged over about 0.1 eV, is 0.85 per eV per atom. Its spin polarisation is 63%, in favour of the minority spin."]}, "run_times": {"this_calculation": ["VASP, optB86b-vdW single point, 12 runs (light settings): from 14 s (2 atoms, 2,250 k-points) to 7.3 min (8 atoms, 640 k-points, spin-polarised) on 16 vCPUs, summing to 20 min.", "The learned potential PET-OMat, finite-difference Hessian to precondition DFT's relaxation, 4 runs: from 9 s to 12 s (both of those: 4 atoms) on 4 vCPUs (AMD EPYC), summing to 44 s.", "VASP, optB86b-vdW relaxation, 4 runs (spin-polarised): from 86 s (2 atoms, 2,560 k-points, 3 steps) to 6.1 min (4 atoms, 3,087 k-points, 3 steps) on 16 vCPUs, summing to 13 min.", "VASP, optB86b-vdW single point with band energies (2 atoms, 5,733 k-points, bands at 356 k-points, spin-polarised): 65 s on 16 vCPUs (Intel Xeon).", "Together these used 9.2 vCPU-hours."]}}